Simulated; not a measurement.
{"formula": "Nb5Cr4Ru", "space_group": "P4/mmm", "property": "relaxed structure and formation energy", "method": {"name": "r²SCAN", "program": "dft", "known_error": "On magnetic metals in our tests, it missed measured formation enthalpies by 0.08 eV per atom and volumes by 2% on average. Its competing phases and elements may have used any of our builds. Put on one zero, their energies agreed within 0.13 meV per atom in nine of ten, but about one magnetic run in fifty ended in another state."}, "notes": ["A learned potential took the relaxation's first steps, and DFT finished it. No distortion of lower symmetry was looked for, except any that an order of spins or orbitals brings, so the crystal may be unstable against one.", "The hull is built from a list of measured and predicted phases of these elements, in the same method. Most of those were relaxed by a learned potential and then loosely by DFT, which in a few left the potential's cell as it was.", "In our tests the cohesive energies of 22 transition metals missed by 0.4 eV per atom on average, and a compound carries its elements' errors in proportion.", "The states at the Fermi level are averaged over about 0.1 eV.", "A label such as Nb1 counts that element's sites, in the structure's order.", "The formation energy is relative to bcc Nb, antiferromagnetic bcc Cr and hcp Ru.", "Our list of phases has no other structure of this formula, so none was compared.", "r²SCAN puts the magnetic metals Cr, Fe and Co too low in energy beside many of their compounds, so one that has been made can seem unstable, most of all where that element is among its competing phases. In our tests, the formation energies of CoSb, Co₂P, Zr₂Co, HfCo₂, FeGe, FeSi and Cr₃Si lay about 0.1 to 0.2 eV per atom above measured ones, but those of Pt's alloys with Cr or Fe (CrPt₃, FePt, FePt₃ and Fe₃Pt) lay about as far below.", "r²SCAN can give a metal moments that are too large, or that the real one lacks, and can choose the wrong order."], "caution": "Some of these results are doubtful; see the notes after them.", "structure": {"cell": {"a": 3.107, "c": 15.592}, "sites": [["Nb", "1a", 0, 0, 0], ["Nb", "2g", 0, 0, 0.1997], ["Nb", "2g", 0, 0, 0.3953], ["Cr", "2h", 0.5, 0.5, 0.0993], ["Cr", "2h", 0.5, 0.5, 0.2992], ["Ru", "1d", 0.5, 0.5, 0.5]], "relaxed_in": "r²SCAN", "before_relaxation": {"source": "a guess, made by putting other elements into a known structure and scaling its cell", "space_group": "P4/mmm", "cell": {"a": 3.09, "c": 15.511}, "sites": [["Nb", "1a", 0, 0, 0], ["Nb", "2g", 0, 0, 0.1982], ["Nb", "2g", 0, 0, 0.3931], ["Cr", "2h", 0.5, 0.5, 0.0987], ["Cr", "2h", 0.5, 0.5, 0.2973], ["Ru", "1d", 0.5, 0.5, 0.5]]}}, "values": {"formation_energy_eV_per_atom": 0.035, "energy_above_hull_meV_per_atom": 142, "cohesive_energy_eV_per_atom": 5.21, "band_gap_eV": 0.0, "states_at_fermi_level_per_eV_per_atom": 0.66, "unenhanced_sommerfeld_coefficient_mJ_per_K2_per_mol_of_atoms": 1.55, "density_g_per_cm3": 8.54, "volume_Å3_per_atom": 15.05, "magnetic_order": "ferromagnetic", "kind_of_order_is_decided_in_this_method": false, "net_moment_μB_per_formula_unit": 2.18, "dimensions_of_bonding": 3, "is_polar": false, "nearest_neighbours_Å": {"Nb–Cr": 2.66, "Nb–Ru": 2.74}, "neighbours": {"Nb1": "8 Cr at 2.69 Å and 6 Nb at 3.11 Å", "Nb2": "8 Cr (4 at 2.69 and 4 at 2.70 Å) and 6 Nb (1 at 3.05 and 5 at 3.11 Å)", "Nb3": "4 Cr at 2.66 Å, 4 Ru at 2.74 Å and 6 Nb (1 at 3.05, 4 at 3.11 and 1 at 3.27 Å)", "Cr1": "8 Nb (4 at 2.69 and 4 at 2.70 Å) and 6 Cr (1 at 3.10, 4 at 3.11 and 1 at 3.12 Å)", "Cr2": "8 Nb (4 at 2.66 and 4 at 2.69 Å), 5 Cr (4 at 3.11 and 1 at 3.12 Å) and 1 Ru at 3.13 Å", "Ru": "8 Nb at 2.74 Å, 4 Ru at 3.11 Å and 2 Cr at 3.13 Å"}, "lowest_mixture_of_other_formulas": [{"formula": "Nb7Ru", "space_group": "I4/mmm", "share_of_atoms": 0.4, "formation_energy_eV_per_atom": -0.143, "structure_is_from": "Alexandria"}, {"formula": "Cr", "share_of_atoms": 0.4}, {"formula": "Nb3Ru", "space_group": "P4/mmm", "share_of_atoms": 0.2, "formation_energy_eV_per_atom": -0.247, "structure_is_from": "OQMD"}], "energy_above_that_mixture_meV_per_atom": 142}, "notes_on_the_results": {"notes": ["The magnetic order is undecided, since the lowest states are too close to rank with confidence."]}, "run_times": {"relaxation_and_ground_state": ["The learned potential PET-OMat, first guess at the structure, which DFT may not use (10 atoms): 8 s on 4 vCPUs (AMD EPYC).", "r²SCAN single point, 4 runs (10 atoms, spin-polarised): from 21 s (64 k-points) to 4.0 min (324 k-points, light settings) on 4 vCPUs (AMD EPYC), summing to 6.1 min.", "r²SCAN single point, 6 runs (20 atoms, spin-polarised, light settings): from 21 s (196 k-points) to 49 s (200 k-points) on 16 vCPUs (AMD EPYC), summing to 3.2 min.", "r²SCAN relaxation, 5 runs (spin-polarised): from 15 s (10 atoms, 288 k-points, 5 steps) to 3.0 min (40 atoms, 144 k-points, 4 steps) on 16 vCPUs (AMD EPYC), summing to 6.3 min.", "r²SCAN single point, 15 runs (10 atoms): from 11 s (324 k-points, light settings) to 52 s (576 k-points, spin-polarised) on 4 vCPUs (AMD EPYC), summing to 7.6 min.", "r²SCAN single point, 19 runs (spin-polarised): from 9 s (20 atoms, 162 k-points, light settings) to 1.9 min (40 atoms, 144 k-points) on 16 vCPUs (AMD EPYC), summing to 12 min.", "r²SCAN single point with band energies (10 atoms, 576 k-points, bands at 162 k-points, spin-polarised): 19 s on 16 vCPUs (AMD EPYC).", "Together these used 6.8 vCPU-hours."]}}